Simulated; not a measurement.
{"formula": "BaNb4O11", "space_group": "P6_322", "property": "shifts of the vibrations at Γ with pressure", "method": {"name": "harmonic modes at Γ, from force constants by perturbation theory in r²SCAN, in cells with 2% less and more volume, with the shape and atoms relaxed", "program": "The DFT code, with our own scripts for the modes and their slopes", "known_error": "In our tests on 14 insulators without moments, half of 62 measured slopes, all under 10 cm⁻¹ per GPa, were met within 0.4, and nine in ten within 1.1."}, "notes": ["A Grüneisen parameter is −d ln ν/d ln V, and a slope is that times the frequency over the bulk modulus, both at zero pressure and 0 K.", "Under 50 cm⁻¹ neither a Grüneisen parameter nor a slope counts as a value, since a small error in the forces can change them much.", "In our tests, two codes' Grüneisen parameters differed by up to 0.15 for lines above 170 cm⁻¹, and mostly by up to 0.4 for those from 90 to 150, and none under 90 was compared. For a line near 90 cm⁻¹ that pressure softens fast, they were −5.9 and −4.4.", "Polar modes are taken at their transverse frequencies.", "The remaining notes are on the crystal's structure and ground state.", "In a wide-gap oxide of Ti, V, Nb, Ta, Mo or W, the gap in r²SCAN is typically 0 to 15% below the measured edge of absorption, by our tests."], "caution": "Some of these results are doubtful; see the notes after them.", "structure": {"cell": {"a": 6.335, "c": 12.458}, "sites": [["Ba", "2c", "1/3", "2/3", 0.25], ["Nb", "2d", "1/3", "2/3", 0.75], ["Nb", "6g", 0.6474, 0, 0], ["O", "4f", "1/3", "2/3", 0.0329], ["O", "6g", 0.2405, 0, 0], ["O", "12i", 0.0716, 0.437, 0.6519]], "relaxed_in": "r²SCAN", "starting_structure": "a calculated one from the Materials Project"}, "values": {"highest_mode_slope_cm-1_per_GPa": 5.1, "highest_mode_gruneisen_parameter": 1.0, "least_gruneisen_parameter_of_modes_from_50_cm-1": -1.7, "modes": [{"frequency_cm-1": 41, "symmetry": "A2", "allowed_in": "infrared", "gruneisen_parameter": null, "slope_cm-1_per_GPa": null, "kinetic_energy_and_motion": "Nb 61%, O 20%, Ba 19%"}, {"frequency_cm-1": 75, "symmetry": "E2", "allowed_in": "Raman", "gruneisen_parameter": 3.4, "slope_cm-1_per_GPa": 1.5, "kinetic_energy_and_motion": "Nb 91%"}, {"frequency_cm-1": 80, "symmetry": "E1", "allowed_in": "Raman and infrared", "gruneisen_parameter": 10.4, "slope_cm-1_per_GPa": 4.9, "kinetic_energy_and_motion": "Nb 55%, Ba 27%, O 18%"}, {"frequency_cm-1": 95, "symmetry": "E2", "allowed_in": "Raman", "gruneisen_parameter": 0.6, "slope_cm-1_per_GPa": 0.3, "kinetic_energy_and_motion": "Ba 65%, Nb 27%"}, {"frequency_cm-1": 113, "symmetry": "E1", "allowed_in": "Raman and infrared", "gruneisen_parameter": 2.7, "slope_cm-1_per_GPa": 1.8, "kinetic_energy_and_motion": "Nb 96%"}, {"frequency_cm-1": 126, "symmetry": "E2", "allowed_in": "Raman", "gruneisen_parameter": 6.4, "slope_cm-1_per_GPa": 4.7, "kinetic_energy_and_motion": "O 76%, Nb 20%"}, {"frequency_cm-1": 134, "symmetry": "B1", "allowed_in": "neither Raman nor infrared", "gruneisen_parameter": 1.7, "slope_cm-1_per_GPa": 1.3, "kinetic_energy_and_motion": "Ba 94%"}, {"frequency_cm-1": 144, "symmetry": "E1", "allowed_in": "Raman and infrared", "gruneisen_parameter": 3.8, "slope_cm-1_per_GPa": 3.2, "kinetic_energy_and_motion": "O 50%, Ba 38%"}, {"frequency_cm-1": 171, "symmetry": "A2", "allowed_in": "infrared", "gruneisen_parameter": 2.7, "slope_cm-1_per_GPa": 2.7, "kinetic_energy_and_motion": "Ba 55%, O 41%"}, {"frequency_cm-1": 180, "symmetry": "B2", "allowed_in": "neither Raman nor infrared", "gruneisen_parameter": 0.57, "slope_cm-1_per_GPa": 0.6, "kinetic_energy_and_motion": "Nb 58%, O 42%"}, {"frequency_cm-1": 189, "symmetry": "E2", "allowed_in": "Raman", "gruneisen_parameter": 0.83, "slope_cm-1_per_GPa": 0.9, "kinetic_energy_and_motion": "Nb 61%, Ba 20%, O 20%"}, {"frequency_cm-1": 197, "symmetry": "E1", "allowed_in": "Raman and infrared", "gruneisen_parameter": -0.74, "slope_cm-1_per_GPa": -0.8, "kinetic_energy_and_motion": "O 97%"}, {"frequency_cm-1": 198, "symmetry": "E2", "allowed_in": "Raman", "gruneisen_parameter": -0.17, "slope_cm-1_per_GPa": -0.2, "kinetic_energy_and_motion": "O 92%"}, {"frequency_cm-1": 201, "symmetry": "A2", "allowed_in": "infrared", "gruneisen_parameter": -0.77, "slope_cm-1_per_GPa": -0.9, "kinetic_energy_and_motion": "O 100%"}, {"frequency_cm-1": 208, "symmetry": "B2", "allowed_in": "neither Raman nor infrared", "gruneisen_parameter": -0.21, "slope_cm-1_per_GPa": -0.2, "kinetic_energy_and_motion": "O 99%"}, {"frequency_cm-1": 208, "symmetry": "B1", "allowed_in": "neither Raman nor infrared", "gruneisen_parameter": 0.28, "slope_cm-1_per_GPa": 0.3, "kinetic_energy_and_motion": "Nb 67%, O 32%"}, {"frequency_cm-1": 215, "symmetry": "A1", "allowed_in": "Raman", "gruneisen_parameter": 0.71, "slope_cm-1_per_GPa": 0.9, "kinetic_energy_and_motion": "Nb 64%, O 36%"}, {"frequency_cm-1": 226, "symmetry": "E2", "allowed_in": "Raman", "gruneisen_parameter": 0.71, "slope_cm-1_per_GPa": 0.9, "kinetic_energy_and_motion": "O 50%, Nb 47%"}, {"frequency_cm-1": 230, "symmetry": "E1", "allowed_in": "Raman and infrared", "gruneisen_parameter": 0.6, "slope_cm-1_per_GPa": 0.8, "kinetic_energy_and_motion": "O 54%, Nb 34%"}, {"frequency_cm-1": 233, "symmetry": "B1", "allowed_in": "neither Raman nor infrared", "gruneisen_parameter": -1.28, "slope_cm-1_per_GPa": -1.7, "kinetic_energy_and_motion": "O 78%, Nb 22%"}, {"frequency_cm-1": 246, "symmetry": "A1", "allowed_in": "Raman", "gruneisen_parameter": -1.7, "slope_cm-1_per_GPa": -2.4, "kinetic_energy_and_motion": "O 75%, Nb 25%"}, {"frequency_cm-1": 261, "symmetry": "E2", "allowed_in": "Raman", "gruneisen_parameter": 0.51, "slope_cm-1_per_GPa": 0.8, "kinetic_energy_and_motion": "O 63%, Nb 35%"}, {"frequency_cm-1": 262, "symmetry": "E1", "allowed_in": "Raman and infrared", "gruneisen_parameter": 0.98, "slope_cm-1_per_GPa": 1.5, "kinetic_energy_and_motion": "O 76%, Nb 23%"}, {"frequency_cm-1": 275, "symmetry": "B2", "allowed_in": "neither Raman nor infrared", "gruneisen_parameter": 2.3, "slope_cm-1_per_GPa": 3.7, "kinetic_energy_and_motion": "Nb 95%"}, {"frequency_cm-1": 280, "symmetry": "A2", "allowed_in": "infrared", "gruneisen_parameter": 2.65, "slope_cm-1_per_GPa": 4.3, "kinetic_energy_and_motion": "Nb 90%"}, {"frequency_cm-1": 292, "symmetry": "B1", "allowed_in": "neither Raman nor infrared", "gruneisen_parameter": -0.13, "slope_cm-1_per_GPa": -0.2, "kinetic_energy_and_motion": "Nb 85%"}, {"frequency_cm-1": 311, "symmetry": "E1", "allowed_in": "Raman and infrared", "gruneisen_parameter": 1.9, "slope_cm-1_per_GPa": 3.5, "kinetic_energy_and_motion": "Nb 52%, O 48%"}, {"frequency_cm-1": 316, "symmetry": "E2", "allowed_in": "Raman", "gruneisen_parameter": 1.8, "slope_cm-1_per_GPa": 3.3, "kinetic_energy_and_motion": "O 78%, Nb 22%"}, {"frequency_cm-1": 321, "symmetry": "E2", "allowed_in": "Raman", "gruneisen_parameter": 2.05, "slope_cm-1_per_GPa": 3.9, "kinetic_energy_and_motion": "O 57%, Nb 43%"}, {"frequency_cm-1": 340, "symmetry": "A2", "allowed_in": "infrared", "gruneisen_parameter": 1.3, "slope_cm-1_per_GPa": 2.6, "kinetic_energy_and_motion": "O 97%"}, {"frequency_cm-1": 350, "symmetry": "B1", "allowed_in": "neither Raman nor infrared", "gruneisen_parameter": 0.86, "slope_cm-1_per_GPa": 1.8, "kinetic_energy_and_motion": "O 97%"}, {"frequency_cm-1": 355, "symmetry": "B2", "allowed_in": "neither Raman nor infrared", "gruneisen_parameter": 0.72, "slope_cm-1_per_GPa": 1.5, "kinetic_energy_and_motion": "O 87%"}, {"frequency_cm-1": 356, "symmetry": "E1", "allowed_in": "Raman and infrared", "gruneisen_parameter": 1.28, "slope_cm-1_per_GPa": 2.7, "kinetic_energy_and_motion": "O 83%, Nb 17%"}, {"frequency_cm-1": 372, "symmetry": "A1", "allowed_in": "Raman", "gruneisen_parameter": 0.67, "slope_cm-1_per_GPa": 1.5, "kinetic_energy_and_motion": "O 99%"}, {"frequency_cm-1": 373, "symmetry": "E2", "allowed_in": "Raman", "gruneisen_parameter": 2.34, "slope_cm-1_per_GPa": 5.1, "kinetic_energy_and_motion": "O 92%; stretches Nb–O"}, {"frequency_cm-1": 377, "symmetry": "E1", "allowed_in": "Raman and infrared", "gruneisen_parameter": 1.88, "slope_cm-1_per_GPa": 4.1, "kinetic_energy_and_motion": "O 96%; stretches Nb–O"}, {"frequency_cm-1": 392, "symmetry": "A2", "allowed_in": "infrared", "gruneisen_parameter": 0.62, "slope_cm-1_per_GPa": 1.4, "kinetic_energy_and_motion": "Nb 65%, O 34%"}, {"frequency_cm-1": 407, "symmetry": "E1", "allowed_in": "Raman and infrared", "gruneisen_parameter": 2.18, "slope_cm-1_per_GPa": 5.2, "kinetic_energy_and_motion": "O 74%, Nb 26%; stretches Nb–O"}, {"frequency_cm-1": 412, "symmetry": "E2", "allowed_in": "Raman", "gruneisen_parameter": 1.25, "slope_cm-1_per_GPa": 3.0, "kinetic_energy_and_motion": "O 71%, Nb 29%"}, {"frequency_cm-1": 417, "symmetry": "A2", "allowed_in": "infrared", "gruneisen_parameter": 0.46, "slope_cm-1_per_GPa": 1.1, "kinetic_energy_and_motion": "O 95%"}, {"frequency_cm-1": 433, "symmetry": "E2", "allowed_in": "Raman", "gruneisen_parameter": 1.86, "slope_cm-1_per_GPa": 4.7, "kinetic_energy_and_motion": "O 98%; stretches Nb–O"}, {"frequency_cm-1": 441, "symmetry": "B2", "allowed_in": "neither Raman nor infrared", "gruneisen_parameter": 0.24, "slope_cm-1_per_GPa": 0.6, "kinetic_energy_and_motion": "O 93%"}, {"frequency_cm-1": 442, "symmetry": "E1", "allowed_in": "Raman and infrared", "gruneisen_parameter": 1.46, "slope_cm-1_per_GPa": 3.8, "kinetic_energy_and_motion": "O 98%"}, {"frequency_cm-1": 464, "symmetry": "B1", "allowed_in": "neither Raman nor infrared", "gruneisen_parameter": -0.33, "slope_cm-1_per_GPa": -0.9, "kinetic_energy_and_motion": "O 89%"}, {"frequency_cm-1": 467, "symmetry": "A1", "allowed_in": "Raman", "gruneisen_parameter": -0.48, "slope_cm-1_per_GPa": -1.3, "kinetic_energy_and_motion": "O 90%"}, {"frequency_cm-1": 472, "symmetry": "E2", "allowed_in": "Raman", "gruneisen_parameter": 1.91, "slope_cm-1_per_GPa": 5.3, "kinetic_energy_and_motion": "O 95%; stretches Nb–O"}, {"frequency_cm-1": 477, "symmetry": "B1", "allowed_in": "neither Raman nor infrared", "gruneisen_parameter": 0.4, "slope_cm-1_per_GPa": 1.1, "kinetic_energy_and_motion": "O 99%"}, {"frequency_cm-1": 500, "symmetry": "A2", "allowed_in": "infrared", "gruneisen_parameter": 1.22, "slope_cm-1_per_GPa": 3.6, "kinetic_energy_and_motion": "O 81%, Nb 19%; stretches Nb–O"}, {"frequency_cm-1": 502, "symmetry": "E1", "allowed_in": "Raman and infrared", "gruneisen_parameter": 1.2, "slope_cm-1_per_GPa": 3.5, "kinetic_energy_and_motion": "O 83%, Nb 17%; stretches Nb–O"}, {"frequency_cm-1": 524, "symmetry": "B2", "allowed_in": "neither Raman nor infrared", "gruneisen_parameter": 2.2, "slope_cm-1_per_GPa": 6.7, "kinetic_energy_and_motion": "O 94%; stretches Nb–O"}, {"frequency_cm-1": 537, "symmetry": "A2", "allowed_in": "infrared", "gruneisen_parameter": 2.67, "slope_cm-1_per_GPa": 8.4, "kinetic_energy_and_motion": "O 99%; stretches Nb–O"}, {"frequency_cm-1": 542, "symmetry": "A1", "allowed_in": "Raman", "gruneisen_parameter": 0.59, "slope_cm-1_per_GPa": 1.9, "kinetic_energy_and_motion": "O 100%"}, {"frequency_cm-1": 559, "symmetry": "E1", "allowed_in": "Raman and infrared", "gruneisen_parameter": 1.94, "slope_cm-1_per_GPa": 6.3, "kinetic_energy_and_motion": "O 97%; stretches Nb–O"}, {"frequency_cm-1": 559, "symmetry": "B2", "allowed_in": "neither Raman nor infrared", "gruneisen_parameter": 1.3, "slope_cm-1_per_GPa": 4.3, "kinetic_energy_and_motion": "O 89%"}, {"frequency_cm-1": 560, "symmetry": "E2", "allowed_in": "Raman", "gruneisen_parameter": 1.76, "slope_cm-1_per_GPa": 5.8, "kinetic_energy_and_motion": "O 96%; stretches Nb–O"}, {"frequency_cm-1": 578, "symmetry": "E1", "allowed_in": "Raman and infrared", "gruneisen_parameter": 2.31, "slope_cm-1_per_GPa": 7.8, "kinetic_energy_and_motion": "O 99%; stretches Nb–O"}, {"frequency_cm-1": 589, "symmetry": "E2", "allowed_in": "Raman", "gruneisen_parameter": 2.13, "slope_cm-1_per_GPa": 7.3, "kinetic_energy_and_motion": "O 99%; stretches Nb–O"}, {"frequency_cm-1": 809, "symmetry": "B1", "allowed_in": "neither Raman nor infrared", "gruneisen_parameter": 1.07, "slope_cm-1_per_GPa": 5.0, "kinetic_energy_and_motion": "O 92%; stretches Nb–O"}, {"frequency_cm-1": 822, "symmetry": "E1", "allowed_in": "Raman and infrared", "gruneisen_parameter": 1.2, "slope_cm-1_per_GPa": 5.8, "kinetic_energy_and_motion": "O 100%; stretches Nb–O"}, {"frequency_cm-1": 825, "symmetry": "E2", "allowed_in": "Raman", "gruneisen_parameter": 1.18, "slope_cm-1_per_GPa": 5.7, "kinetic_energy_and_motion": "O 99%; stretches Nb–O"}, {"frequency_cm-1": 862, "symmetry": "A1", "allowed_in": "Raman", "gruneisen_parameter": 1.0, "slope_cm-1_per_GPa": 5.0, "kinetic_energy_and_motion": "O 100%; stretches Nb–O"}, {"frequency_cm-1": 870, "symmetry": "B2", "allowed_in": "neither Raman nor infrared", "gruneisen_parameter": 1.0, "slope_cm-1_per_GPa": 5.1, "kinetic_energy_and_motion": "O 91%; stretches Nb–O"}], "bulk_modulus_GPa": 171, "percent_change_of_axes_for_1_percent_of_volume": {"a": 0.41, "c": 0.19}}, "ground_state": {"method": "r²SCAN", "program": "dft", "energy_above_hull_meV_per_atom": 22, "magnetic_order": "none"}, "notes_on_the_results": {"notes": ["The line at 41 cm⁻¹ would turn imaginary within the range of volume, so its slope holds only close to the relaxed crystal.", "Its harmonic spectrum, by frozen waves, has a mode of 37i cm⁻¹ at M, so the crystal may distort at 0 K, and all of this is for the undistorted structure."]}, "run_times": {"this_property": ["r²SCAN relaxation in a fixed cell, 5 runs (32 atoms, 108 k-points): from 16 s (1 step) to 42 s (5 steps) on 16 vCPUs (AMD EPYC), summing to 2.5 min.", "r²SCAN DFPT Γ-point phonons with their ground state, 3 runs (32 atoms, 32 k-points): 51 to 70 s each on 16 vCPUs (AMD EPYC), summing to 3.2 min.", "Together these used 91 vCPU-minutes."]}}